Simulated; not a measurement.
{"formula": "C14H12BBrN2O2", "space_group": "C2/m", "property": "orbital make-up of the electronic states", "method": {"name": "r²SCAN+rVV10, with Löwdin's projections of the states", "program": "our DFT code", "known_error": "In our tests on 61 crystals, our DFT code and VASP agreed within 0.05 eV on a centre and 1 point on a share nine times in ten, but another choice of orbitals often changes a share by 10 to 60% of itself, and typically moves a centre by 0.1 eV, or by 0.3 for an early metal's d and 0.7 for a metal's p."}, "notes": ["Our DFT code projects the states on free atoms' orbitals, made orthogonal by Löwdin's method, and our own script averages over energy, so counts and shares are approximate.", "A shell's centre is the mean energy of the middle 80% of its filled states, over all its element's atoms, and its marks are the means around their 10% and 90% points. Its count includes its share of the bonds, so a formally empty shell has one too.", "What a shell has below the lowest energy that is counted, as in the 2s bands of N, O and F, is left out, so its count can be short.", "Energies are from the valence-band top, and states are counted down to −12 eV. A shell may have gaps between its marks, so its centre is a mean and needn't be a level. Weight in a distant band can pull a mark far out, and the centre too.", "The shares of the highest filled and the lowest empty state are means over any states that are degenerate with them. Those within 0.3 eV can differ, since a flatter band nearby can outweigh that state.", "The rest of the states lies in shells that aren't named, such as most elements' outer s, or in no orbital, as between the atoms.", "These states are calculated without spin–orbit coupling, which would split Br 4p.", "The remaining notes are on the crystal's structure and ground state.", "In a crystal of molecules, the gap in r²SCAN+rVV10 was typically 35 to 45% narrower than by G₀W₀ in our tests."], "caution": "The crystal's structure or ground state is in some doubt; see the notes after the results.", "structure": {"cell": {"a": 11.872, "b": 11.597, "c": 9.624, "beta": 97.75}, "sites": [["C", "4i", 0.0744, 0, 0.2242], ["C", "4i", 0.1228, 0, 0.0968], ["C", "4i", 0.2908, 0, 0.5711], ["C", "4i", 0.3742, 0, 0.3142], ["C", "8j", 0.0514, 0.1075, 0.2828], ["C", "8j", 0.0768, 0.2066, 0.2163], ["C", "8j", 0.1243, 0.1977, 0.0905], ["C", "8j", 0.1463, 0.3952, 0.6243], ["C", "8j", 0.1878, 0.3969, 0.4959], ["H", "8j", 0.0133, 0.1099, 0.3791], ["H", "8j", 0.0616, 0.2912, 0.2571], ["H", "8j", 0.1332, 0.3143, 0.6763], ["H", "8j", 0.1438, 0.2756, 0.0357], ["H", "8j", 0.195, 0.0986, 0.8665], ["H", "8j", 0.2045, 0.316, 0.4461], ["B", "4i", 0.2434, 0, 0.716], ["O", "8j", 0.2231, 0.104, 0.7739], ["N", "8j", 0.1464, 0.099, 0.0319], ["Br", "4i", 0.4313, 0, 0.1383]], "relaxed_in": "r²SCAN+rVV10", "starting_structure": "a measured one from the Crystallography Open Database"}, "values": {"filled_shells": {"C 2p": {"electrons_per_atom": 2.8, "centre_eV": -4.52, "lower_mark_eV": -9.3, "upper_mark_eV": -0.7}, "H 1s": {"electrons_per_atom": 0.7, "centre_eV": -5.69, "lower_mark_eV": -9.6, "upper_mark_eV": -2.6}, "B 2p": {"electrons_per_atom": 1.3, "centre_eV": -4.09, "lower_mark_eV": -7.5, "upper_mark_eV": -2.0}, "O 2p": {"electrons_per_atom": 4.9, "centre_eV": -3.39, "lower_mark_eV": -7.4, "upper_mark_eV": -1.1}, "N 2p": {"electrons_per_atom": 3.6, "centre_eV": -3.7, "lower_mark_eV": -9.5, "upper_mark_eV": -0.6}, "Br 4p": {"electrons_per_atom": 5.0, "centre_eV": -2.03, "lower_mark_eV": -5.2, "upper_mark_eV": -0.5}}, "shares_within_0.3_eV_of_the_valence_band_top_percent": {"C 2p": 68, "Br 4p": 23, "O 2p": 4, "N 2p": 3, "the rest": 1}, "shares_within_0.3_eV_of_the_conduction_band_bottom_percent": {"C 2p": 70, "N 2p": 26, "O 2p": 1, "the rest": 3}, "shares_of_the_highest_filled_state_percent": {"C 2p": 56, "Br 4p": 38, "O 2p": 3, "N 2p": 2, "the rest": 1}, "shares_of_the_lowest_empty_state_percent": {"C 2p": 70, "N 2p": 26, "O 2p": 1, "the rest": 3}}, "ground_state": {"method": "r²SCAN+rVV10", "program": "our DFT code", "energy_above_hull_meV_per_atom": 248, "magnetic_order": "none"}, "notes_on_the_results": {"notes": ["The remaining notes are on the crystal's structure and ground state.", "Its volume ends 8% smaller and its cell's a ends 6% shorter than in the measured structure from which it began. The calculation leaves out thermal and zero-point expansion."]}, "run_times": {"this_property": ["Our DFT code, r²SCAN+rVV10 single point with density of states (64 atoms, 3×3×3 k-mesh, 294-point k-mesh for the density of states): 2.6 min on 16 vCPUs (Intel Xeon)."]}}